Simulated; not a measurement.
{"formula": "LaPt2As2", "space_group": "I4/mmm", "property": "orbital make-up of the electronic states", "method": {"name": "r²SCAN, with Löwdin's projections of the states", "program": "our DFT code", "known_error": "In our tests on 61 crystals, our DFT code and VASP agreed within 0.05 eV on a centre and 1 point on a share nine times in ten, but another choice of orbitals often changes a share by 10 to 60% of itself, and typically moves a centre by 0.1 eV, or by 0.3 for an early metal's d and 0.7 for a metal's p."}, "notes": ["Our DFT code projects the states on free atoms' orbitals, made orthogonal by Löwdin's method, and our own script averages over energy, so counts and shares are approximate.", "A shell's centre is the mean energy of the middle 80% of its filled states, over all its element's atoms, and its marks are the means around their 10% and 90% points. Its count includes its share of the bonds, so a formally empty shell has one too.", "Energies are from the Fermi level, and states are counted down to −12 eV, or −17 for La 5d, As 4s and As 4p. A shell may have gaps between its marks, so its centre is a mean and needn't be a level. Weight in a distant band can pull a mark far out, and the centre too.", "Densities of states are of both spins, and are converged to about 5%, except beside narrow peaks and in dips. Those at the Fermi level are averaged over about 0.1 eV, so beside a steep edge they take in its tail.", "The rest of the states lies in shells that aren't named, such as most elements' outer s, or in no orbital, as between the atoms. Most metals' empty p shells aren't projected on, so their neighbours' counts and shares take in part of that weight.", "The d shell of La is wide enough to take in part of the neighbours' states, so its weight in the filled states and at the Fermi level can be too high.", "The f shell of La is empty in the free atom, so its count is mixed in from other states, and its weight in the filled states and at the Fermi level depends much on the projection.", "These states are calculated without spin–orbit coupling, which would split Pt 5d."], "caution": "The crystal's structure or ground state is in some doubt; see the notes after the results.", "structure": {"cell": {"a": 4.588, "c": 9.605}, "sites": [["La", "2a", 0, 0, 0], ["Pt", "4e", 0, 0, 0.3583], ["As", "4d", 0, 0.5, 0.25]], "relaxed_in": "r²SCAN", "starting_structure": "a calculated one from the Alexandria database"}, "values": {"filled_shells": {"La 5d": {"electrons_per_atom": 2.1, "centre_eV": -3.02, "lower_mark_eV": null, "upper_mark_eV": -0.5}, "La 4f": {"electrons_per_atom": 0.2, "centre_eV": -1.85, "lower_mark_eV": -5.4, "upper_mark_eV": -0.2}, "Pt 5d": {"electrons_per_atom": 8.8, "centre_eV": -3.85, "lower_mark_eV": -5.8, "upper_mark_eV": -1.7}, "As 4s": {"electrons_per_atom": 1.6, "centre_eV": -11.62, "lower_mark_eV": -13.2, "upper_mark_eV": -3.8}, "As 4p": {"electrons_per_atom": 3.4, "centre_eV": -4.41, "lower_mark_eV": -7.0, "upper_mark_eV": -1.1}}, "states_at_the_fermi_level_per_eV_per_atom": 0.49, "mean_states_per_eV_per_atom_in_ranges_from_the_fermi_level": {"−1.5 to 0 eV": 0.46, "−0.3 to 0 eV": 0.46, "0 to 0.3 eV": 0.45, "0 to 1.5 eV": 0.46}, "shares_at_the_fermi_level_percent": {"As 4p": 31, "Pt 5d": 28, "La 5d": 19, "La 4f": 6, "As 4s": 4, "the rest": 12}, "states_at_the_fermi_level_per_eV_per_atom_of_its_element": {"La 5d": 0.47, "La 4f": 0.14, "Pt 5d": 0.35, "As 4s": 0.054, "As 4p": 0.38}}, "ground_state": {"method": "r²SCAN", "program": "our DFT code", "energy_above_hull_meV_per_atom": 121, "magnetic_order": "none"}, "notes_on_the_results": {"notes": ["Part of La 5d lies far down, among the s bands, which pull its lower mark down to −9.2 eV, so that isn't given as a value.", "Within 1.5 eV of the Fermi level the density of states, per eV and atom and averaged over about 0.1 eV, is highest (0.72) at the upper end of that range. Within 1.5 eV of the Fermi level it is lowest (0.27) at +0.45 eV.", "The remaining notes are on the crystal's structure and ground state.", "Another structure of this formula, one built by analogy with a form of LaNi₂As₂, in space group P4/nmm, lies 51 meV per atom below the crystal."]}, "run_times": {"this_property": ["Our DFT code, r²SCAN single point with density of states (5 atoms, 9×9×9 k-mesh, 16×16×16 k-mesh for the density of states): 63 s on 4 vCPUs (Intel Xeon)."]}}